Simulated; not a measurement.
{"formula": "TlGaCl4", "space_group": "Pnma", "property": "large polarons", "method": {"name": "r²SCAN+rVV10, by Fröhlich's model and Feynman's solution of it, from the band masses, the Born charges and the vibrations at Γ, with the response to a field in r²SCAN", "program": "dft", "known_error": "In our tests on six simple semiconductors and halides, the electrons' coupling lay within 20% of the value that follows from measurements in five (listed by Devreese, arXiv:cond-mat/0004497) and was half of it in CuCl (whose measured phonon we took from memory), and holes, edges of d or f bands and compounds of Pb, Bi or Po weren't tested."}, "notes": ["The values leave out spin–orbit coupling.", "The remaining notes are on the crystal's structure and ground state.", "Without spin–orbit coupling, the gap in r²SCAN+rVV10 of a halide of Tl or Pb is typically about 10% too narrow.", "With spin–orbit coupling a gap in r²SCAN+rVV10 is usually too narrow, so it needn't be nearer the real one than the gap without."], "caution": "Some of these results are doubtful; see the notes after them.", "structure": {"cell": {"a": 10.564, "b": 6.959, "c": 9.275}, "sites": [["Tl", "4c", 0.1923, 0.25, 0.2113], ["Ga", "4c", 0.066, 0.25, 0.6869], ["Cl", "4c", 0.2409, 0.25, 0.5625], ["Cl", "4c", 0.3971, 0.25, 0.9471], ["Cl", "8d", 0.0675, -0.0016, 0.8275]], "relaxed_in": "r²SCAN+rVV10", "starting_structure": "a calculated one from the Materials Project"}, "values": {"electron_frohlich_coupling": null, "electron_polaron_binding_meV": null, "electron_polaron_mass_m_e": null, "hole_frohlich_coupling": null, "hole_polaron_binding_meV": null, "hole_polaron_mass_m_e": null, "mean_longitudinal_polar_phonon_meV": null}, "ground_state": {"method": "r²SCAN+rVV10", "program": "dft", "energy_above_hull_meV_per_atom": 0, "magnetic_order": "none"}, "notes_on_the_results": {"notes": ["A vibration at Γ is imaginary, at 22i cm⁻¹, so the crystal would distort. That vibration's kinetic energy is 69% Cl and 25% Tl. The model can't be solved with that vibration. ε∞, which doesn't depend on the vibrations, is 3.15."]}, "run_times": {"this_property": ["r²SCAN+rVV10 finite-difference Γ-point phonons with their ground state (24 atoms, 16 k-points): 2.1 min on 16 vCPUs (AMD EPYC).", "r²SCAN DFPT permittivity and Born charges with their ground state (24 atoms, 16 k-points, further k-points of its own for the field's response): 33 s on 16 vCPUs (AMD EPYC).", "r²SCAN+rVV10 single point with band energies, 2 runs (24 atoms, 16 k-points): 17 s (bands at 56 k-points) and 23 s (bands at 98 k-points) on 16 vCPUs (AMD EPYC).", "Together these used 53 vCPU-minutes."]}}